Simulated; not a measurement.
{"material": "amorphous SiO₂/largely crystalline HfO₂ with an oxide layer of 75% Ta and 25% In", "family": "dipole layers between amorphous silica and largely crystalline hafnia", "design": {"dopant": "In", "codopant": "Ta", "share": 75}, "added_cations_1e14_per_cm2": {"In": 1.81, "Ta": 5.44}, "method": "Learned potentials made this structure. NEP89 quenched the two films, and PET-MAD relaxed them, and then, with every mass set to 25 u, melted the middle of the stack at 5000 K, held it at 3200 K for 4.5 ps, cooled it to 1400 K in 9 ps and then to 100 K, and relaxed it. r²SCAN at 500 eV (PAW, Γ point, dipole correction) then relaxed it for up to 12 steps, towards 0.12 eV/Å. Atoms tagged 0 stayed where the potentials put them, and those tagged 2 moved as one body. The undoped stacks' and crystalline oxides' values were calculated beforehand in the DFT code, with the same PAW files. A threshold shift is the vacuum step of a blank, which is the same stack with a layer of HfO₂, less this stack's.", "check_against_measurements": "This method missed its check: for six elements, differences between mean shifts were 0.32 V off, where 0.25 was allowed and predicting no change gives 0.44. That supports a large change's direction, and not its size. The other quantities are unchecked. No measured shift was compared for In.", "limits": "There is no silicon channel, gate metal or fixed charge, and the layer was put at the interface by hand. The potentials have no explicit long-range electrostatics. PET-MAD's energies favour large dipoles more than r²SCAN's do, so it probably exaggerates differences between layers. The slab's free faces can set its gap. The melt's height is fixed by an assumed volume for each oxide, which the added thickness mostly repeats.", "note": "This is one small glass. Its step scatters from glass to glass by 0.6 to 1.2 V, depending on the layer, so only the mean of many is a prediction. A state's shares are as the DFT code divides it among the atoms, and another division would give other shares.", "zero_of_the_shifts": "The blank only adds HfO₂ to HfO₂, which should shift nothing, yet its vacuum step lies 0.26 ± 0.05 V from that of the stack with no layer, for an unknown cause. So the zero of these shifts is unsure by about that much, and those from the blank were mostly more negative than the measured ones. This layer's mean shift is negative from the blank and positive from the stack with no layer, so the calculation doesn't show which way it moves a threshold.", "threshold_shift_of_all_cells_V": {"mean": -0.148, "standard_error": 0.063, "cells": 125, "mean_from_the_stack_with_no_layer": 0.108}, "r2SCAN": {"vacuum_step_hafnia_less_silica_eV": -2.029, "slab_gap_eV": 3.398, "highest_filled_state_shares": {"Si": 0.03, "O": 0.95, "Hf": 0.0, "In": 0.01, "Ta": 0.0}, "lowest_empty_state_shares": {"Si": 0.01, "O": 0.34, "Hf": 0.07, "In": 0.0, "Ta": 0.58}, "threshold_shift_V": 0.197, "largest_force_left_eV_per_angstrom": 0.091, "dopants": {"In": {"effective_coordination_number": 4.17, "oxygen_bond_angstrom": 2.079, "share_of_its_oxygens_on_Si": 0.44, "share_of_its_oxygens_on_Hf": 0.44}, "Ta": {"effective_coordination_number": 5.39, "oxygen_bond_angstrom": 1.969, "share_of_its_oxygens_on_Si": 0.17, "share_of_its_oxygens_on_Hf": 0.73}}, "Si_O_Si_bridges": 41, "oxygens_on_one_Si": 14, "O_O_bonds": 0}, "structure_from_the_learned_potentials": {"cell_angstrom": [10.5, 10.5, 30.0], "elements": "Si O O O O Si O Si O O O O O O O O Si O O O O Si Si O Si Si Si Si O O O O O O O O O Si O O O Si Si O O O Si O Si Si Si Si O O Si O O O O O O O Si Si O O Si Si O Si O O Hf O O O Hf O O Hf O Hf Hf Hf O O O Hf Hf Hf O O O O O O O O O O O Hf O Hf Hf O O O Hf Hf O Hf O Hf O O O O O Hf Hf O O O O O Hf O O O O Hf Hf O Hf O O O O O O O Hf Hf O O O In O O O O O O O O O O O O Ta Ta O O O Ta Ta In Ta Ta", "tags": "11111001100110100000000001110111011111111100100110011011011010110000000121211111112121121212121212212222112111111121222221222111221221112222122211111111111111111111111111", "positions_angstrom": [[2.541, 10.368, 11.352], [7.811, 5.264, 12.268], [8.793, 10.007, 13.144], [1.347, 5.852, 12.604], [3.977, 0.005, 10.61], [8.188, 0.898, 7.065], [1.486, 5.811, 5.416], [2.689, 1.558, 13.657], [9.507, 7.563, 12.551], [5.612, 6.841, 7.413], [10.018, 4.666, 8.676], [8.316, 3.465, 10.347], [6.756, 1.152, 12.684], [2.063, 1.444, 8.036], [8.735, 9.172, 10.617], [3.98, 1.221, 6.088], [5.26, 0.381, 6.658], [0.76, 6.857, 7.732], [5.217, 0.581, 8.259], [10.128, 4.132, 6.169], [8.543, 2.496, 7.392], [6.962, 6.324, 8.211], [1.515, 7.2, 6.325], [6.756, 0.891, 6.253], [4.861, 9.972, 9.367], [2.353, 9.135, 14.049], [9.707, 2.698, 10.777], [8.325, 1.049, 13.108], [9.312, 0.175, 6.091], [2.895, 3.974, 11.748], [9.275, 5.485, 14.545], [9.269, 3.328, 16.197], [3.102, 7.544, 6.539], [2.417, 9.134, 12.409], [5.876, 3.787, 11.481], [2.12, 1.204, 12.193], [6.25, 9.43, 9.971], [7.87, 2.805, 15.552], [1.484, 10.234, 10.167], [10.382, 1.723, 9.612], [6.772, 5.544, 9.667], [5.484, 0.758, 13.606], [1.259, 4.335, 6.13], [4.125, 8.691, 8.674], [1.577, 5.632, 10.013], [7.865, 5.227, 7.346], [2.407, 1.551, 6.406], [8.211, 5.829, 16.921], [7.81, 5.306, 13.879], [0.943, 5.465, 8.553], [9.067, 4.085, 7.424], [7.723, 9.165, 9.362], [4.958, 9.783, 13.17], [0.387, 9.993, 7.955], [8.527, 8.746, 12.162], [8.42, 1.609, 14.626], [1.448, 0.438, 5.71], [9.279, 1.816, 12.076], [5.885, 0.792, 15.15], [7.754, 7.709, 8.644], [0.299, 3.751, 11.31], [8.077, 10.421, 8.41], [7.168, 4.514, 10.905], [1.562, 4.77, 11.412], [0.643, 8.482, 5.773], [5.111, 9.277, 6.334], [0.287, 9.986, 6.332], [4.492, 8.036, 7.217], [2.027, 2.975, 5.672], [0.948, 0.635, 8.956], [1.867, 4.512, 7.633], [2.523, 0.194, 14.562], [8.553, 9.728, 23.045], [0.9, 6.338, 20.589], [4.673, 9.721, 24.532], [6.979, 8.849, 17.708], [2.723, 9.812, 18.866], [3.517, 8.155, 14.675], [5.987, 6.118, 20.621], [0.214, 6.766, 13.831], [4.373, 1.285, 18.942], [4.942, 7.818, 20.515], [0.719, 0.967, 24.142], [2.268, 6.032, 19.146], [7.438, 0.979, 22.762], [9.028, 7.923, 18.83], [6.22, 4.295, 18.786], [5.97, 0.974, 24.156], [5.021, 4.695, 17.116], [3.31, 6.212, 23.051], [3.677, 9.749, 20.77], [1.864, 9.714, 24.57], [3.876, 4.635, 18.932], [4.673, 6.216, 24.533], [1.016, 8.765, 19.414], [1.865, 6.212, 24.57], [8.824, 9.561, 20.832], [7.118, 6.228, 24.584], [1.868, 2.713, 24.569], [3.744, 2.923, 17.009], [4.723, 4.472, 22.568], [0.721, 7.965, 24.147], [4.719, 0.969, 22.57], [0.72, 4.464, 24.146], [7.669, 2.972, 19.162], [3.174, 5.812, 16.943], [4.676, 2.724, 24.525], [4.244, 9.791, 17.39], [5.386, 0.828, 20.556], [10.071, 7.843, 20.541], [6.165, 2.818, 20.731], [0.047, 8.512, 17.456], [3.687, 7.676, 18.898], [10.114, 4.609, 20.493], [9.966, 0.979, 22.558], [1.346, 3.68, 17.26], [9.97, 7.973, 22.563], [4.723, 7.964, 22.573], [9.923, 9.728, 24.516], [5.97, 4.474, 24.158], [8.556, 6.228, 23.051], [5.632, 6.582, 17.103], [7.441, 7.976, 22.765], [7.119, 2.725, 24.578], [7.116, 9.726, 24.575], [6.194, 9.422, 20.262], [2.633, 2.716, 18.885], [3.516, 6.107, 20.931], [2.192, 0.964, 22.754], [9.924, 6.222, 24.524], [3.591, 2.897, 20.849], [8.554, 2.729, 23.047], [3.309, 9.715, 23.053], [9.317, 4.209, 18.614], [4.012, 7.938, 16.654], [4.239, 4.508, 15.046], [9.968, 4.476, 22.562], [2.196, 7.963, 22.761], [7.44, 4.481, 22.767], [2.192, 4.464, 22.756], [8.807, 3.018, 20.819], [9.926, 2.724, 24.518], [5.972, 7.972, 24.16], [3.308, 2.716, 23.048], [1.739, 1.0, 18.79], [0.981, 8.459, 14.542], [8.883, 6.182, 20.947], [4.521, 4.408, 12.84], [7.176, 3.956, 14.583], [4.744, 6.519, 12.837], [7.0, 8.246, 12.417], [2.026, 8.712, 17.109], [6.967, 6.59, 14.496], [1.44, 4.126, 19.738], [9.47, 10.249, 17.959], [6.857, 2.658, 16.868], [7.167, 1.001, 19.178], [0.973, 5.403, 15.423], [4.287, 1.893, 13.431], [5.841, 8.436, 15.467], [8.061, 9.713, 19.056], [2.384, 4.184, 15.759], [0.481, 6.377, 17.845], [9.123, 8.102, 16.011], [2.052, 2.808, 14.463], [9.909, 4.989, 16.827], [5.041, 4.454, 20.523], [5.108, 1.162, 16.932], [7.364, 7.517, 16.388], [5.551, 7.972, 13.566]]}, "structure_after_r2SCAN": {"cell_angstrom": [10.5, 10.5, 30.0], "elements": "Si O O O O Si O Si O O O O O O O O Si O O O O Si Si O Si Si Si Si O O O O O O O O O Si O O O Si Si O O O Si O Si Si Si Si O O Si O O O O O O O Si Si O O Si Si O Si O O Hf O O O Hf O O Hf O Hf Hf Hf O O O Hf Hf Hf O O O O O O O O O O O Hf O Hf Hf O O O Hf Hf O Hf O Hf O O O O O Hf Hf O O O O O Hf O O O O Hf Hf O Hf O O O O O O O Hf Hf O O O In O O O O O O O O O O O O Ta Ta O O O Ta Ta In Ta Ta", "tags": "11111001100110100000000001110111011111111100100110011011011010110000000121211111112121121212121212212222112111111121222221222111221221112222122211111111111111111111111111", "positions_angstrom": [[2.543, 10.34, 11.338], [7.995, 5.237, 12.099], [9.152, 9.961, 13.008], [1.621, 5.841, 12.58], [3.966, 0.006, 10.592], [8.188, 0.898, 7.065], [1.486, 5.811, 5.416], [2.956, 1.509, 13.575], [9.877, 7.566, 12.377], [5.612, 6.841, 7.413], [10.018, 4.666, 8.676], [8.411, 3.414, 10.255], [7.046, 1.029, 12.509], [2.063, 1.444, 8.036], [8.86, 9.176, 10.5], [3.98, 1.221, 6.088], [5.26, 0.381, 6.658], [0.76, 6.857, 7.732], [5.217, 0.581, 8.259], [10.128, 4.132, 6.169], [8.543, 2.496, 7.392], [6.962, 6.324, 8.211], [1.515, 7.2, 6.325], [6.756, 0.891, 6.253], [4.861, 9.972, 9.367], [2.611, 9.109, 14.044], [9.826, 2.742, 10.724], [8.594, 0.972, 12.998], [9.312, 0.175, 6.091], [3.034, 3.949, 11.556], [9.586, 5.393, 14.28], [9.699, 3.271, 15.978], [3.102, 7.544, 6.539], [2.47, 9.104, 12.411], [6.047, 3.68, 11.428], [2.188, 1.169, 12.208], [6.261, 9.428, 9.98], [8.281, 2.738, 15.389], [1.451, 10.228, 10.187], [10.433, 1.762, 9.56], [6.792, 5.516, 9.643], [5.732, 0.668, 13.376], [1.259, 4.335, 6.13], [4.125, 8.691, 8.674], [1.628, 5.683, 9.98], [7.865, 5.227, 7.346], [2.407, 1.551, 6.406], [8.504, 5.672, 16.735], [8.093, 5.208, 13.694], [0.943, 5.465, 8.553], [9.067, 4.085, 7.424], [7.73, 9.166, 9.346], [5.189, 9.696, 12.933], [0.387, 9.993, 7.955], [8.833, 8.713, 12.032], [8.703, 1.455, 14.539], [1.448, 0.438, 5.71], [9.497, 1.86, 12.04], [6.14, 0.665, 14.912], [7.754, 7.709, 8.644], [0.396, 3.818, 11.265], [8.077, 10.421, 8.41], [7.28, 4.461, 10.808], [1.701, 4.786, 11.342], [0.643, 8.482, 5.773], [5.111, 9.277, 6.334], [0.287, 9.986, 6.332], [4.492, 8.036, 7.217], [2.027, 2.975, 5.672], [0.948, 0.635, 8.956], [1.867, 4.512, 7.633], [2.854, 0.162, 14.522], [9.138, 9.67, 22.784], [1.426, 6.296, 20.366], [5.258, 9.663, 24.271], [7.483, 8.857, 17.35], [3.169, 9.721, 18.692], [3.816, 8.101, 14.52], [6.536, 6.074, 20.364], [0.459, 6.786, 13.767], [4.948, 1.319, 18.728], [5.489, 7.756, 20.253], [1.304, 0.908, 23.881], [2.777, 5.963, 18.925], [8.023, 0.921, 22.501], [9.493, 7.853, 18.544], [6.73, 4.23, 18.56], [6.555, 0.916, 23.895], [5.528, 4.584, 16.88], [3.896, 6.154, 22.79], [4.234, 9.689, 20.535], [2.449, 9.656, 24.309], [4.397, 4.578, 18.683], [5.258, 6.157, 24.272], [1.474, 8.691, 19.137], [2.45, 6.153, 24.309], [9.359, 9.503, 20.538], [7.703, 6.169, 24.323], [2.453, 2.654, 24.308], [4.226, 2.894, 16.781], [5.308, 4.413, 22.307], [1.306, 7.906, 23.886], [5.304, 0.911, 22.309], [1.305, 4.406, 23.885], [8.178, 2.901, 18.973], [3.59, 5.775, 16.756], [5.261, 2.665, 24.264], [4.719, 9.72, 17.269], [5.957, 0.759, 20.296], [10.557, 7.775, 20.257], [6.723, 2.757, 20.512], [0.535, 8.408, 17.084], [4.155, 7.609, 18.701], [10.658, 4.551, 20.255], [10.551, 0.92, 22.298], [1.835, 3.595, 17.109], [10.555, 7.914, 22.302], [5.308, 7.905, 22.312], [10.508, 9.669, 24.256], [6.554, 4.416, 23.897], [9.141, 6.169, 22.79], [6.054, 6.518, 16.977], [8.026, 7.917, 22.504], [7.704, 2.667, 24.317], [7.7, 9.667, 24.314], [6.736, 9.335, 19.944], [3.158, 2.66, 18.67], [4.071, 6.022, 20.682], [2.777, 0.906, 22.493], [10.509, 6.164, 24.263], [4.143, 2.868, 20.614], [9.139, 2.67, 22.786], [3.894, 9.657, 22.792], [9.799, 4.151, 18.403], [4.438, 7.881, 16.487], [4.615, 4.502, 14.838], [10.552, 4.418, 22.301], [2.781, 7.904, 22.5], [8.025, 4.422, 22.506], [2.777, 4.405, 22.495], [9.372, 2.942, 20.586], [10.511, 2.666, 24.258], [6.557, 7.913, 23.899], [3.894, 2.657, 22.787], [2.271, 0.948, 18.607], [1.261, 8.449, 14.681], [9.411, 6.111, 20.686], [4.649, 4.406, 12.654], [7.54, 3.84, 14.415], [4.987, 6.498, 12.602], [7.338, 8.185, 12.365], [2.527, 8.652, 16.921], [7.23, 6.452, 14.348], [1.982, 4.067, 19.547], [9.992, 10.13, 17.584], [7.261, 2.588, 16.684], [7.742, 0.933, 18.943], [1.286, 5.354, 15.286], [4.529, 1.781, 13.195], [6.169, 8.345, 15.269], [8.6, 9.629, 18.736], [2.776, 4.203, 15.618], [0.899, 6.3, 17.658], [9.552, 7.767, 15.725], [2.413, 2.807, 14.352], [10.254, 4.96, 16.649], [5.576, 4.409, 20.264], [5.548, 1.08, 16.727], [7.714, 7.386, 16.148], [5.794, 7.92, 13.374]]}, "run_times": ["melt and quench of 2 cells with the learned potential PET-MAD, 64 runs (170 atoms): 2,376 to 5,275 s each on 4 vCPUs (AMD EPYC, Intel Xeon).", "r²SCAN relaxation, 128 runs (170 atoms): 103 to 959 s each on 16 vCPUs (AMD EPYC, Intel Xeon).", "HSE06 single point, 4 runs (170 atoms): 453 to 756 s each on 16 vCPUs (AMD EPYC, Intel Xeon)."]}